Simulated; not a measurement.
{"material": "A free film of monoclinic (P2₁/c) ZrO2 with (100) faces, 4 layers of cations thick, at its crystal's own lattice, bare", "series": ["A free film of ZrO2 with faces that come from the fluorite cube's {100}, 4 layers of cations thick, at its crystal's own lattice, bare. What changes is the phase and its face.", "A free film of monoclinic (P2₁/c) ZrO2 with (100) faces, at its crystal's own lattice, bare. What changes is the thickness.", "A free film of a compound in the phase monoclinic (P2₁/c) with (100) faces, 4 layers of cations thick, at its crystal's own lattice, bare. What changes is the compound."], "method": "Plane-wave PAW DFT in VASP 6.6.1, with static nuclei and a 600 eV cutoff, on a neutral periodic film of Zr8O16 with 14 Å of vacuum and a dipole correction. It was cut from the crystal's r²SCAN+rVV10 structure (indexed on a cell of 5.130, 5.234 and 5.291 Å at 90.0°, 99.1° and 90.0°), with a face of 5.234 × 5.291 Å at 90.0°. Energies are on a 2×2 k-mesh that is shifted off Γ. Levels are on a 2×2 one with Γ, which can miss a band's edge, and so are HSE06's energies, as differences from r²SCAN+rVV10's. One-shot HSE06 is HSE06's energy and levels on r²SCAN+rVV10's orbitals, without self-consistency. There is no vibrational energy, substrate or electrode. The learned potential PET-MAD, with an electrostatic term of ours, relaxed 154 arrangements of a face on 1 cut between the layers of cations, with the inside held, and then 22 whole films. It also relaxed 4 starts made from the forms that like films take at another thickness or strain, in a smaller cell or in a like compound. With steps from PET-MAD, r²SCAN+rVV10 relaxed 2 structures, and this is the lowest that keeps the phase. The others ended +0.00 eV from it. No larger cell was searched, and no other phase unless this film or a like one fell into it. Every atom was free, with no symmetry. The other functionals' values are single points on that structure and on its crystal's. By our own marks, a film keeps its phase if at most a twentieth of its middle layers' bonds break, as few are new, and as vectors they lie within 0.42 Å of the crystal's on average. A bond that moves by over 1.2 Å counts as broken.", "known_errors": ["r²SCAN+rVV10's bare surface energies, as means over Wulff shapes, against 17 measured on oxides, nearly all by calorimetry on powders: 28% off on average (our mark is 25%), and 7 are too large in size; the changes between them are 79% off (mark 50%), and 37 of 49 go the right way. This missed our marks. The measurements disagree too: monoclinic ZrO2 has 3.45 J/m² by its heat of solution (Radha et al., 2009), and 1.93 by that of adsorbing water (Drazin and Castro, 2015).", "r²SCAN+rVV10's shifts of the outer atoms, against 18 from diffraction on TiO2, Al2O3, MgO and ZnO: 64% off on average (our mark is 40%), and 12 are too large in size; 16 of 18 have the right sign. This missed our marks.", "The crystals' ionisation energies in HSE06, one-shot or self-consistent, against 9 from photoemission on oxides and GaN: 7% off on average (our mark is 10%), and 3 are too large in size; the changes between them are 71% off (mark 50%), and 24 of 27 go the right way. This missed our marks.", "A search with twice the effort, from another seed, found a lower form, by over 0.02 J/m², in 0 of 40 bare films that keep their phase. The largest gain was 0.00 J/m², or 0% of their mean surface energy.", "The records give the forms so found, but a film with no such start may have missed as much.", "In PBEsol, Quantum ESPRESSO's energies for each area differ from VASP's by 1.1% on average, in 82 of our bare films.", "On average over the 319 of our bare ZrO2 films that had both, one-shot HSE06 differs from self-consistent HSE06 by 0.2% in the energy for each area, +0.05 eV (+0.6%) in the ionisation energy and +0.12 eV (+2.4%) in the gap."], "thickness_at_the_crystal's_density_nm": 1.01, "r²SCAN+rVV10_phase": "Of the 44 bonds that its middle has as cut, it has broken 0, and it has made 0 new. As vectors they lie 0.12 Å from the crystal's. The coordination there is 6.7. So it keeps its phase.", "energies": {"about": "The film's energy over that of its crystal, for the area of its two faces, so it's their mean.", "surface_energy_J_per_m2": {"r²SCAN+rVV10": 1.941, "r²SCAN": 1.724, "PBEsol": 1.59, "LDA": 1.811, "one-shot HSE06": 1.62, "HSE06": 1.618, "spread_as_percent_of_the_main_value": 18}, "the_compound's_usual_phase": "monoclinic (P2₁/c)", "the_film's_energy_over_that_phase's_crystal_meV_per_cation": {"r²SCAN+rVV10": 838.8, "r²SCAN": 745.0, "PBEsol": 687.2, "LDA": 782.6, "one-shot HSE06": 699.9, "HSE06": 699.0}}, "r²SCAN+rVV10_stress": {"about": "The film's stress beyond its crystal's, as the mean of its two faces. It's positive where a face would shrink, and x is along the cell's first axis.", "surface_stress_N_per_m": {"xx": 0.64, "yy": -0.64, "xy": 0.0}}, "levels_eV": {"the_top's_vacuum_over_the_bottom's": {"r²SCAN+rVV10": -0.02, "r²SCAN": -0.02, "PBEsol": -0.02, "LDA": -0.02, "HSE06": -0.02}, "about_the_edges": "Against the vacuum beside each face. The film's own edges are its last filled and first empty levels, wherever in the film they lie. The crystal's edges are those of the bulk, placed by the mean potential at the middle layers' cations, so they leave out surface states and confinement.", "the_film's_own_edges": {"r²SCAN+rVV10": {"top": {"ionisation_energy": 7.53, "electron_affinity": 3.54}, "bottom": {"ionisation_energy": 7.54, "electron_affinity": 3.56}, "gap": 3.98}, "one-shot HSE06": {"top": {"ionisation_energy": 8.26, "electron_affinity": 3.11}, "bottom": {"ionisation_energy": 8.28, "electron_affinity": 3.13}, "gap": 5.15}, "HSE06": {"top": {"ionisation_energy": 8.24, "electron_affinity": 3.21}, "bottom": {"ionisation_energy": 8.26, "electron_affinity": 3.23}, "gap": 5.03}}, "the_crystal's_edges": {"r²SCAN+rVV10": {"top": {"ionisation_energy": 7.77, "electron_affinity": 3.62}, "bottom": {"ionisation_energy": 7.78, "electron_affinity": 3.64}, "gap": 4.14}, "one-shot HSE06": {"top": {"ionisation_energy": 8.5, "electron_affinity": 3.19}, "bottom": {"ionisation_energy": 8.52, "electron_affinity": 3.2}, "gap": 5.32}, "HSE06": {"top": {"ionisation_energy": 8.51, "electron_affinity": 3.29}, "bottom": {"ionisation_energy": 8.53, "electron_affinity": 3.31}, "gap": 5.22}}}, "r²SCAN+rVV10_structure": {"about": "Coordinations are Hoppe's effective ones, with their weighted bond lengths. An anion's charge is Bader's, with its hydrogens'. A face's anions are those down to 1.2 Å under its outer layer of cations.", "space_group_within_0.05_A": "P2_1/c", "its_cut_leaves_two_like_faces": true, "the_crystal": {"coordination": 6.7, "bond_A": 2.143, "bader_charge_e": 2.67, "anions": ["4 O on 3 cations at 2.10 Å, -1.31 e", "4 O on 4 cations at 2.21 Å, -1.36 e"]}, "layers_of_cations_from_the_top": {"coordination": [5.2, 6.7, 6.7, 5.2], "bond_A": [2.085, 2.14, 2.14, 2.085], "bader_charge_e": [2.58, 2.66, 2.66, 2.58]}, "spacings_between_them_A": [2.21, 2.814, 2.209], "their_changes_from_the_crystal's_percent": [-2.3, 0.5, -2.4], "each_face's_anions_and_any_foreign_ones_inside": {"top": ["2 O on 2 cations at 1.98 Å, -1.21 e", "2 O on 4 cations at 2.24 Å, -1.39 e"], "bottom": ["2 O on 2 cations at 1.98 Å, -1.21 e", "2 O on 4 cations at 2.24 Å, -1.39 e"]}, "cell_A": [[5.234, 0.0, 0.0], [0.0, 5.291, 0.0], [0.0, 0.0, 23.3]], "fractional_positions": {"O": "0.8186 0.2267 0.6996; 0.6846 0.7268 0.6996; 0.2630 0.1803 0.6226; 0.2400 0.6803 0.6226; 0.7443 0.1513 0.5934; 0.7587 0.6512 0.5933; 0.1587 0.0721 0.5163; 0.3439 0.5723 0.5163; 0.6587 0.9187 0.4837; 0.8441 0.4187 0.4837; 0.2441 0.8394 0.4067; 0.2587 0.3393 0.4067; 0.7627 0.8103 0.3775; 0.7401 0.3103 0.3774; 0.1850 0.2641 0.3004; 0.3177 0.7641 0.3004", "Zr": "0.5719 0.4244 0.6553; 0.9313 0.9244 0.6552; 0.4496 0.9106 0.5604; 0.0533 0.4105 0.5604; 0.5533 0.5798 0.4396; 0.9495 0.0798 0.4396; 0.4311 0.0656 0.3448; 0.0718 0.5656 0.3448"}}, "run_times": ["a crystal's r²SCAN+rVV10 relaxation in VASP, with steps from PET-MAD (12 atoms): 274 s on 16 vCPUs (AMD EPYC).", "a search of the faces with the learned potential PET-MAD, 2 runs (24 atoms): 144 to 394 s each on 16 vCPUs (AMD EPYC, Intel Xeon).", "a film's r²SCAN+rVV10 relaxation in VASP, with steps from PET-MAD, 2 runs (24 atoms): 265 to 920 s each on 16 vCPUs (AMD EPYC, Intel Xeon).", "relaxations with the learned potential PET-MAD (24 atoms): 22 s on 8 vCPUs (AMD EPYC).", "a film's single points in VASP, in r²SCAN+rVV10, r²SCAN, PBEsol and the LDA, with Bader's charges by critic2 (24 atoms): 441 s on 16 vCPUs (Intel Xeon).", "a film's one-shot HSE06 single point in VASP, after one in r²SCAN+rVV10 (24 atoms): 169 s on 16 vCPUs (Intel Xeon).", "a film's HSE06 single point in VASP, after one in r²SCAN+rVV10 (24 atoms): 1,119 s on 16 vCPUs (AMD EPYC).", "a crystal's single points in VASP, in r²SCAN+rVV10, r²SCAN, PBEsol and the LDA, with Bader's charges by critic2 (12 atoms): 187 s on 8 vCPUs (AMD EPYC).", "a crystal's one-shot HSE06 single point in VASP, after one in r²SCAN+rVV10, 2 runs (12 atoms): 177 to 197 s each on 8 vCPUs (AMD EPYC).", "a crystal's HSE06 single point in VASP, after one in r²SCAN+rVV10 (12 atoms): 854 s on 16 vCPUs (AMD EPYC).", "a crystal's single points in VASP, in r²SCAN+rVV10, r²SCAN, PBEsol and the LDA, with Bader's charges by critic2 (12 atoms): 179 s on 16 vCPUs (AMD EPYC).", "a crystal's HSE06 single point in VASP, after one in r²SCAN+rVV10 (12 atoms): 1,148 s on 32 vCPUs (AMD EPYC)."]}